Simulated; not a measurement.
{"formula": "Cs3Cd4F12", "space_group": "Im-3m", "property": "relaxed structure and formation energy", "method": {"name": "r²SCAN", "program": "dft", "known_error": "On oxides and halides in our tests, it missed measured formation enthalpies by 0.07 eV per atom and volumes by 1% on average. Its competing phases and elements may have used any of our builds. Put on one zero, their energies agreed within 0.13 meV per atom in nine of ten, but about one magnetic run in fifty ended in another state."}, "notes": ["A learned potential took the relaxation's first steps, and DFT finished it. No distortion of lower symmetry was looked for, except any that an order of spins or orbitals brings, so the crystal may be unstable against one.", "The hull is built from a list of measured and predicted phases of these elements, in the same method. Most of those were relaxed by a learned potential and then loosely by DFT, which in a few left the potential's cell as it was.", "The states at the Fermi level are averaged over about 0.1 eV.", "The formation energy is relative to bcc Cs, hcp Cd and F₂ molecules.", "Our list of phases has no other structure of this formula, so none was compared."], "caution": "Some of these results are doubtful; see the notes after them.", "values": {"formation_energy_eV_per_atom": -2.526, "energy_above_hull_meV_per_atom": 27, "cohesive_energy_eV_per_atom": 3.41, "band_gap_eV": 0.0, "states_at_fermi_level_per_eV_per_atom": 0.33, "unenhanced_sommerfeld_coefficient_mJ_per_K2_per_mol_of_atoms": 0.77, "density_g_per_cm3": 5.18, "volume_Å3_per_atom": 18.16, "magnetic_order": "none", "dimensions_of_bonding": 3, "is_polar": false, "nearest_neighbours_Å": {"Cd–F": 2.21, "Cs–F": 3.05}, "neighbours": {"Cs": "12 F (4 at 3.05 and 8 at 3.13 Å) [CsF₁₂ cuboctahedron]", "Cd": "6 F at 2.21 Å [CdF₆ octahedron]", "F": "2 Cd at 2.21 Å (176° apart) and 3 Cs (1 at 3.05 and 2 at 3.13 Å)"}, "shortest_distances_of_other_pairs_Å": {"Cs–Cd": 3.83}, "lowest_mixture_of_other_formulas": [{"formula": "CsCdF3", "space_group": "Pm-3m", "share_of_atoms": 0.658, "formation_energy_eV_per_atom": -2.729, "structure_is_from": "the Materials Project"}, {"formula": "CdF2", "space_group": "Fm-3m", "share_of_atoms": 0.237, "formation_energy_eV_per_atom": -2.495, "structure_is_from": "the Materials Project"}, {"formula": "CsF3", "space_group": "R-3m", "share_of_atoms": 0.105, "formation_energy_eV_per_atom": -1.58, "structure_is_from": "our own calculations"}], "energy_above_that_mixture_meV_per_atom": 27}, "structure": {"cell": {"a": 8.837}, "sites": [["Cs", "6b", 0, 0.5, 0.5], ["Cd", "8c", 0.25, 0.25, 0.25], ["F", "24h", 0, 0.2557, 0.2557]], "relaxed_in": "r²SCAN", "before_relaxation": {"source": "a calculated one from the Alexandria database", "space_group": "Im-3m", "cell": {"a": 9.001}, "sites": [["Cs", "6b", 0, 0.5, 0.5], ["Cd", "8c", 0.25, 0.25, 0.25], ["F", "24h", 0, 0.2564, 0.2564]]}}, "notes_on_the_results": {"notes": ["Through its 6 F, Cd shares corners with 6 Cd (Cd–F–Cd 176°). That count leaves out Cs.", "The relaxed crystal is itself among the listed phases, one from Alexandria.", "No lower state came from starting with parallel spins.", "By the formula's charges, its anions' p bands have holes, which r²SCAN tends to spread too far. A real crystal would probably trap those, on single anions or between two, and so have a gap."]}, "run_times": {"relaxation_and_ground_state": ["The learned potential PET-MAD, first guess at the structure, which DFT may not use (19 atoms): 12 s on 4 vCPUs (Intel Xeon).", "r²SCAN single point, 5 runs (19 atoms): from 12 s (4×4×4 k-mesh, light settings) to 30 s (7×7×7 k-mesh) on 4 vCPUs (Intel Xeon), summing to 1.7 min.", "r²SCAN relaxation (19 atoms, 5×5×5 k-mesh, 4 steps): 12 s on 16 vCPUs (Intel Xeon).", "r²SCAN single point with band energies (19 atoms, 5×5×5 k-mesh, bands at 47 k-points): 14 s on 16 vCPUs (Intel Xeon).", "Together these used 14 vCPU-minutes."]}}